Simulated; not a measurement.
{"formula": "K2ZnCl4", "space_group": "Pna2_1", "property": "second-order optical susceptibility", "method": {"name": "r²SCAN perturbation theory to third order, for the electrons at low frequency with the ions held, on the structure from r²SCAN+rVV10", "program": "The DFT code, with our own scripts for the figures over directions", "known_error": "In our tests on 17 crystals with gaps over 1.5 eV in r²SCAN, a main entry was typically 15% from the one measured with infrared light and at worst 3 times it, in NaNO₂, and small entries were far rougher."}, "notes": ["The response has local fields but no excitons, and keeps r²SCAN's own gap, which is about 5.2 eV on its k-mesh, though a mesh can miss the band edges.", "d is half of χ⁽²⁾, in Voigt's notation with x, y and z along a, b and c. Symmetry, and Kleinman's at low frequency, gives the entries that aren't listed, and all change sign in the inverted crystal.", "A powder's d is Kurtz and Perry's root mean square over orientations, which ignores phase matching. The largest d is a size, without its sign.", "Miller's ratio is the powder's d over the cube of the mean linear susceptibility.", "The remaining notes are on the crystal's structure and ground state.", "The gap of a halide in r²SCAN+rVV10 is typically 25 to 35% too narrow, by our tests."], "caution": "Some of these results are doubtful; see the notes after them.", "structure": {"cell": {"a": 8.83, "b": 12.405, "c": 7.012}, "sites": [["K", "4a", 0.0192, 0.1787, 0], ["K", "4a", 0.1156, 0.4304, 0.4989], ["Zn", "4a", 0.2162, 0.0746, 0.4978], ["Cl", "4a", 0.0362, 0.9205, 0.9932], ["Cl", "4a", 0.1766, 0.6534, 0.7417], ["Cl", "4a", 0.1861, 0.4051, 0.9982], ["Cl", "4a", 0.1785, 0.6542, 0.2541]], "relaxed_in": "r²SCAN+rVV10", "starting_structure": "a calculated one from the Materials Project"}, "values": {"powder_d_pm_per_V": 0.02, "largest_d_with_pump_and_harmonic_polarised_alike_pm_per_V": 0.03, "light_polarised_for_that_d": "at θ = 58° from z and φ = 0° from x", "d_pm_per_V": {"d31": -0.02, "d33": 0.02, "d32": 0.0}, "refractive_indices_for_light_polarised": {"along a": 1.602, "along b": 1.574, "along c": 1.592}, "miller_ratio_pm_per_V": 0.004}, "ground_state": {"method": "r²SCAN+rVV10", "program": "dft", "energy_above_hull_meV_per_atom": 8, "magnetic_order": "none"}, "notes_on_the_results": {"notes": ["A vibration at Γ is imaginary, at 35i cm⁻¹, so in r²SCAN+rVV10 the crystal would distort, unless zero-point motion or heat holds it. The values are for the structure as it stands.", "The remaining notes are on the crystal's structure and ground state.", "The crystal's structure is within 0.1 Å of space group Pnma.", "The crystal lies 8 meV per atom above another structure of this formula, in space group Pna2_1."]}, "run_times": {"this_property": ["r²SCAN DFPT Raman tensors and χ⁽²⁾ with their ground state (28 atoms, 4 k-points, 24-point k-mesh for the density and further k-points of its own for the field's response): 5.0 min on 16 vCPUs (Intel Xeon)."]}}